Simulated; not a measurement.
{"formula": "MnZrTaO6", "space_group": "P4_2nm", "property": "electronic permittivity and Born charges", "method": {"name": "HSE06 perturbation theory, with the ions held, on the structure from r²SCAN+U (U = 1.7 eV on Mn), in its magnetic order and averaged over that order's domains", "program": "dft", "known_error": "In our tests of HSE06 on 15 magnetic insulators, beside four in which it gave no value or didn't finish, the electronic permittivity was typically 6% from the measured one, and no crystal's mean error was much over 10%, except in two compounds of Eu, whose values were 20 and 51% too high."}, "notes": ["The indices and the reflectance, at normal incidence, hold well below the gap and above the vibrations, and the polarisability is by Clausius and Mossotti's relation. A single permittivity is a mean over directions, and the single index and the reflectance follow from the mean electronic permittivity. The principal indices are listed lowest first, and the birefringence is their spread.", "Tensors have x along a and y in the plane of a and b, and a Born tensor is that of the atom at its site's listed position, with a row for each direction of the field. An element's sites are numbered in the structure's order.", "The values leave out spin–orbit coupling.", "The remaining notes are on the crystal's structure and ground state.", "In our tests on oxides, the gap in r²SCAN with a U missed measured ones by 0.5 eV on average, and was about as often too wide as too narrow.", "r²SCAN+U can choose the wrong magnetic order, or give one to a crystal that really has none."], "caution": "Some of these results are doubtful; see the notes after them.", "structure": {"cell": {"a": 4.794, "c": 9.219}, "sites": [["Mn", "2a", 0, 0, 0], ["Zr", "2a", 0, 0, 0.3329], ["Ta", "2a", 0, 0, 0.6657], ["O", "4c", 0.1867, 0.1867, 0.8375], ["O", "4c", 0.19, 0.19, 0.5112], ["O", "4c", 0.1999, 0.1999, 0.1616]], "relaxed_in": "r²SCAN+U (U = 1.7 eV on Mn)", "starting_structure": "a calculated one from the Alexandria database"}, "values": {"electronic_permittivity": 4.83, "refractive_index": 2.2, "principal_refractive_indices": [2.114, 2.114, 2.352], "birefringence": 0.238, "reflectance_below_the_gap": 0.14, "electronic_polarisability_Å3_per_formula_unit": 14.2, "electronic_permittivity_tensor": [[4.47, 0, 0], [0, 4.47, 0], [0, 0, 5.53]], "born_charges_e": [{"site": "Mn", "mean": 3.6, "tensor": [[3.27, -0.22, 0], [-0.22, 3.27, 0], [0, 0, 4.28]]}, {"site": "Zr", "mean": 5.7, "tensor": [[5.16, -0.88, 0], [-0.88, 5.16, 0], [0, 0, 6.78]]}, {"site": "Ta", "mean": 6.9, "tensor": [[6.37, -1.1, 0], [-1.1, 6.37, 0], [0, 0, 7.95]]}, {"site": "O1", "mean": -2.7, "tensor": [[-2.46, -1.19, -0.23], [-1.19, -2.46, -0.23], [-0.21, -0.21, -3.18]]}, {"site": "O2", "mean": -2.62, "tensor": [[-2.16, -0.88, 0.31], [-0.88, -2.16, 0.31], [0.31, 0.31, -3.56]]}, {"site": "O3", "mean": -2.77, "tensor": [[-2.78, -1.55, 0.04], [-1.55, -2.78, 0.04], [0.14, 0.14, -2.76]]}]}, "ground_state": {"method": "r²SCAN+U", "program": "dft", "energy_above_hull_meV_per_atom": 46, "magnetic_order": "antiferromagnetic"}, "notes_on_the_results": {"notes": ["Where the gap without exact exchange is narrow or closed, as it is here, HSE06's electronic permittivity can be far off.", "The structure's stability wasn't tested in HSE06. In r²SCAN+U a vibration at Γ is imaginary, at 100i cm⁻¹."]}, "run_times": {"this_property": ["HSE06 single point (36 atoms, 24 k-points, spin-polarised): 17 min on 16 vCPUs (Intel Xeon).", "HSE06 DFPT permittivity and Born charges with their ground state (36 atoms, 24 k-points, further k-points of its own for the field's response, spin-polarised): 29 min on 32 vCPUs (Intel Xeon).", "Together these used 20 vCPU-hours."]}}